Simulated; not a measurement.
{"formula": "C2H2Cl2N2PbS2", "space_group": "P2_12_12_1", "property": "relaxed structure and formation energy", "method": {"name": "r²SCAN+rVV10", "program": "dft", "known_error": "On molecular and organic crystals with hydrogen in our tests, none with a Hubbard U, it put 14 formation energies 0.1 eV per atom below their measured enthalpies, and made volumes 5% too small, on average. Its competing phases and elements may have used any of our builds. Put on one zero, their energies agreed within 0.13 meV per atom in nine of ten, but about one magnetic run in fifty ended in another state."}, "notes": ["The values with spin–orbit coupling rest on a further run, with no atom moved. All the others leave it out. In our tests on four compounds of Pb, formation energies lay 0.12 eV per atom below measured enthalpies on average without the coupling, and 0.03 below with it.", "The hull is built from a list of measured and predicted phases of these elements, in the same method. Most of those were relaxed by a learned potential and then loosely by DFT, which in a few left the potential's cell as it was.", "Without spin–orbit coupling, which lowers free atoms of Tl, Pb, Bi and Po, the cohesive energy is too high.", "An organic compound can lie far above the hull and still keep, since its bonds change only over high barriers.", "The groups are judged by their atoms' distances, and leave out bonds to metals.", "A label such as C1 counts that element's sites, in the structure's order.", "The formation energy is relative to fcc Pb, graphite, N₂ molecules, H₂ molecules, orthorhombic S₈ and Cl₂ molecules.", "Our list of phases has no other structure of this formula, so none was compared.", "Without spin–orbit coupling, the gap in r²SCAN+rVV10 of a halide of Tl or Pb is typically about 10% too narrow.", "With spin–orbit coupling a gap in r²SCAN+rVV10 is usually too narrow, so it needn't be nearer the real one than the gap without."], "structure": {"cell": {"a": 4.069, "b": 8.346, "c": 21.941}, "sites": [["Pb", "4a", 0.0486, 0.0411, 0.4507], ["C", "4a", 0.0806, 0.1306, 0.2333], ["C", "4a", 0.186, 0.8206, 0.6328], ["N", "4a", 0.1931, -0.001, 0.2101], ["N", "4a", 0.1747, 0.9711, 0.6547], ["H", "4a", -0.0354, 0.137, 0.2776], ["H", "4a", 0.0922, 0.0683, 0.6308], ["S", "4a", 0.0618, 0.7601, 0.5634], ["S", "4a", 0.1329, 0.298, 0.1885], ["Cl", "4a", 0.0521, 0.3569, 0.6357], ["Cl", "4a", 0.0626, 0.3856, 0.4595]], "relaxed_in": "r²SCAN+rVV10", "before_relaxation": {"source": "a measured one from the Crystallography Open Database", "space_group": "P2_12_12_1", "cell": {"a": 4.112, "b": 8.437, "c": 22.272}, "sites": [["Pb", "4a", 0.089, 0.0419, 0.4514], ["C", "4a", 0.102, 0.1306, 0.2328], ["C", "4a", 0.208, 0.8209, 0.6314], ["N", "4a", 0.195, 0.0005, 0.2097], ["N", "4a", 0.2005, 0.9682, 0.652], ["H", "4a", 0.018, 0.1357, 0.2715], ["H", "4a", 0.1311, 0.0439, 0.6295], ["S", "4a", 0.0999, 0.7592, 0.5624], ["S", "4a", 0.14, 0.2949, 0.189], ["Cl", "4a", 0.0943, 0.359, 0.6331], ["Cl", "4a", 0.1034, 0.385, 0.4603]]}}, "values": {"formation_energy_eV_per_atom": -0.317, "energy_above_hull_meV_per_atom": 212, "cohesive_energy_eV_per_atom": 4.1, "band_gap_eV": 3.01, "gap_is_direct": false, "least_direct_gap_eV": 3.11, "density_g_per_cm3": 3.53, "volume_Å3_per_atom": 16.93, "magnetic_order": "none", "formation_energy_with_spin_orbit_eV_per_atom": -0.289, "band_gap_with_spin_orbit_eV": 2.83, "least_direct_gap_with_spin_orbit_eV": 2.89, "covalent_groups_of_non_metals_per_formula_unit": {"C2H2N2S2": 1}, "dimensions_of_bonding": 1, "is_polar": false, "nearest_neighbours_Å": {"N–H": 1.02, "C–H": 1.08, "C–N": 1.29, "C–S": 1.68, "H–Cl": 2.42, "Pb–Cl": 2.86}, "neighbours": {"Pb": "5 Cl at 2.86 to 2.94 Å and 3 S (1 at 3.22, 1 at 3.28 and 1 at 3.41 Å) [1 more S at 3.74 Å]", "C1": "1 H at 1.08 Å, 1 N at 1.29 Å and 1 S at 1.72 Å (N–C–S 115°)", "C2": "1 N at 1.35 Å and 2 S at 1.68 and 1.74 Å", "N1": "1 C at 1.29 Å and 1 N at 1.35 Å (C–N–N 110°)", "N2": "1 H at 1.02 Å, 1 C at 1.35 Å and 1 N at 1.35 Å (C–N–N 119°)", "H1": "1 C at 1.08 Å", "H2": "1 N at 1.02 Å, facing 1 Cl at 2.42 Å (N–H···Cl 142°)", "S1": "1 C at 1.68 Å and 3 Pb (1 at 3.22, 1 at 3.28 and 1 at 3.41 Å)", "S2": "2 C at 1.72 and 1.74 Å (90° apart)", "Cl1": "1 H at 2.42 Å (bonded to another atom) and 2 Pb at 2.90 and 2.92 Å (Pb–Cl–Pb 89°)", "Cl2": "1 H at 2.78 Å (bonded to another atom) and 3 Pb (1 at 2.86, 1 at 2.88 and 1 at 2.94 Å)"}, "lowest_mixture_of_other_formulas": [{"formula": "NH4Cl", "space_group": "P-43m", "share_of_atoms": 0.273, "formation_energy_eV_per_atom": -0.706, "structure_is_from": "the Materials Project"}, {"formula": "PbCl2", "space_group": "Pnma", "share_of_atoms": 0.204, "formation_energy_eV_per_atom": -1.464, "structure_is_from": "the Materials Project"}, {"formula": "C", "share_of_atoms": 0.182}, {"formula": "S", "share_of_atoms": 0.159}, {"formula": "N2", "space_group": "P4_2/mnm", "share_of_atoms": 0.136, "formation_energy_eV_per_atom": -0.047, "structure_is_from": "the Materials Project"}, {"formula": "PbS", "space_group": "Fm-3m", "share_of_atoms": 0.045, "formation_energy_eV_per_atom": -0.671, "structure_is_from": "the Materials Project"}], "energy_above_that_mixture_meV_per_atom": 212}, "measured": ["The calculation began from the structure of COD 8102591 (the Crystallography Open Database).", "Measured: volume 17.56 Å³/atom (293 K, diffraction)."], "notes_on_the_results": {"notes": ["DFT reaches this structure both by itself and after a learned potential has taken the relaxation's first steps. No distortion of lower symmetry was looked for, except any that an order of spins or orbitals brings, so the crystal may be unstable against one.", "Through its 3 S and 5 Cl, Pb shares faces with 2 Pb, and edges with 4 Pb. That count leaves out C and N.", "The strongest bonds, judged by their lengths, form chains, and the shortest contact between those is H–Cl at 2.42 Å. Between atoms other than H it is N–S at 3.09 Å.", "No moments survive from a start with parallel spins.", "The band gap is indirect, from the zone-boundary point k = (0, 0.5, 0) to Γ. The least direct gap lies at a point near k = (0, 0.4, 0). Here k is in the reciprocal axes of the conventional cell."]}, "run_times": {"relaxation_and_ground_state": ["The learned potential PET-MAD, first guess at the structure, which DFT may not use (44 atoms): 24 s on 4 vCPUs (AMD EPYC).", "r²SCAN+rVV10 single point, 3 runs (44 atoms): from 11 s (15 k-points) to 22 s (18 k-points, spin-polarised) on 16 vCPUs (AMD EPYC), summing to 54 s.", "r²SCAN+rVV10 relaxation, 3 runs (44 atoms): from 25 s (15 k-points, 9 steps) to 55 s (18 k-points, 12 steps) on 16 vCPUs (AMD EPYC), summing to 1.8 min.", "r²SCAN+rVV10 single point with band energies, 3 runs (44 atoms, 16 k-points): from 14 s (bands at 9 k-points) to 33 s (bands at 45 k-points) on 16 vCPUs (AMD EPYC), summing to 79 s.", "r²SCAN+rVV10+SOC single point with band energies, 2 runs (44 atoms, 15 k-points): 38 s (with a search for the band edges over many further k-points) and 42 s (bands at 15 k-points) on 16 vCPUs (AMD EPYC).", "Together these used 88 vCPU-minutes."]}}